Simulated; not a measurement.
{"formula": "SrRh2InGe", "space_group": "P4/nmm", "property": "optical response and colour of a metal", "method": {"name": "r²SCAN", "program": "dft", "known_error": "In our tests on 21 metals, its reflectance near 633 nm missed the measured one by 4 percentage points in the median, but by 19 to 28 in copper, TiN and AuAl₂, and in an earlier test by 38 in VN."}, "notes": ["The spectrum is that of independent particles, without local fields or spin–orbit coupling. The free electrons' damping isn't calculated, but taken as 0.1 eV. The transitions between bands are smeared by 0.1 eV, and their lifetimes, which would smooth peaks and dips, are left out.", "A reflectance is a flat surface's at normal incidence, and the colour is that of its mirror reflection in daylight. They and ε are means over polarisations. The film is free-standing and has that mean ε, and the sunlight is AM1.5G. The sphere is far smaller than the wavelength, and a value for a range is a mean over photon energy.", "The lowest plasmon is taken as the first energy at which ε₁ rises through zero with an ε₂ under 2, or under 5 if that zero is sharp. The strongest peak of energy loss can lie far higher. Over 8 eV ε₁ often grazes zero, so the plasmon can be many eV wide, and another zero could have counted. Its energy hasn't been tested against measurement."], "structure": {"origin_choice": 2, "cell": {"a": 4.319, "c": 10.779}, "sites": [["Sr", "2c", 0.25, 0.25, 0.2376], ["Rh", "2a", 0.75, 0.25, 0], ["Rh", "2c", 0.25, 0.25, 0.656], ["In", "2b", 0.75, 0.25, 0.5], ["Ge", "2c", 0.25, 0.25, 0.885]], "relaxed_in": "r²SCAN", "starting_structure": "a guess, made by putting other elements into another crystal's structure, and relaxing or resizing it with learned potentials"}, "values": {"unscreened_plasma_energy_of_free_electrons_eV": 4.09, "polarisation_of_plasmon_and_onset": "none, as they are those of the mean ε", "lowest_plasmon_eV": 12.96, "interband_onset_eV": null, "reflectance_percent": {"450 nm": 52, "550 nm": 54, "633 nm": 60, "650 nm": 61}, "permittivity_at_633_nm": {"ε1": -6.5, "ε2": 16}, "interband_ε2": {"0.5 eV": 48, "0.75 eV": 54, "1 eV": 33, "1.25 eV": 24, "1.5 eV": 25, "2 eV": 16, "3 eV": 9.0, "5 eV": 4.4}, "plasmonic_quality_−ε1/ε2_at_633_nm": 0.4, "colour_CIELAB": {"L*": 79, "a*": 5, "b*": 3, "C*": 6}, "sunlight_absorbed_by_an_opaque_piece_percent": 40, "daylight_through_a_10_nm_film_percent": 32, "width_of_hyperbolic_range_eV": 0.0, "absorption_of_a_small_sphere_in_water_um2_per_um3": {"400 to 700 nm": 22, "700 to 1350 nm": 5.0}, "mean_interband_ε2_from_800_to_2500_nm": 37}, "ground_state": {"method": "r²SCAN", "program": "dft", "energy_above_hull_meV_per_atom": 0, "magnetic_order": "none"}, "notes_on_the_results": {"notes": ["The free electrons' plasma energy is 4.09 eV (4.1 across c and 4.2 along c). The mean ε₁ first rises through zero at 4.68 eV, but with an ε₂ of 4.4 that is too damped to count as a plasmon. With such a loss a zero counts only if its width is under a fifth of its energy, and this one's width is 3.14 eV. The lowest zero that is sharp, or has little loss, is the plasmon at 12.96 eV.", "Up to 8 eV, the mean ε₂ of the transitions between bands has a local peak of 56 at 0.7 eV. It is already over 1 at 0.3 eV, the lowest energy that is looked at, so no onset is given. A clear window, in which it stays under 1 just above the plasmon, is looked for only where the plasmon lies under 5 eV.", "At 633 nm, depending on the polarisation, it reflects 59% across c and 62% along c, a contrast of 3 points.", "The absorption of a small sphere of it in water has no strong, clear peak between 0.5 and 5 eV, but rises to 64 μm² per μm³ by 5 eV. The sphere's plasmon needs ε₁ near −3.5 and a small ε₂.", "From 5.50 eV to 6.19 eV, ε₁ is negative for one polarisation and positive for another, and that is the widest of several such stretches. But to count as hyperbolic it has to be larger in size than ε₂ in both, and no such range is 0.05 eV wide. Within that stretch it comes nearest at 5.84 eV, where ε is 1.3 + 4.6i across c and −0.31 + 4.8i along c."]}, "run_times": {"this_property": ["r²SCAN single point with independent-particle optics (10 atoms, 294 k-points, 147-point k-mesh for the optics, 164 bands, k·p interpolation between the k-points): 90 s on 4 vCPUs (AMD EPYC)."]}}